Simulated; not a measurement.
{"formula": "MgGa2SnAs4", "space_group": "I-42m", "property": "point defect", "of": {"defect": "Sb on Sn's site"}, "method": {"name": "HSE06 supercell at one k-point, with the atoms held where r²SCAN+rVV10 left them after a search in PBEsol, and corrected for its size", "program": "VASP 6.6.1, with our DFT code for the band gap and the permittivities, and pydefect 0.10.1 for the correction", "known_error": "Twenty donors' levels were 0.13 eV from measured ones on average, but the eight deeper than 0.1 eV were 0.3 off and the worst 1.2."}, "notes": ["Charges from +1 to −1 were calculated, in a supercell of 48 atoms whose images lie 10.9 Å apart. There, at one mean-value k-point, away from Γ, VASP relaxed nine defect structures with PBEsol, and then, with r²SCAN+rVV10, the best at each charge that the defect held. A relaxation stops, often at its first step in the second functional, once it is predicted to gain under 4 meV more in the first or 8 meV in the second, and that gain is counted. One that runs out of steps may have up to 50 meV left. The size correction (after Kumagai and Oba) uses a static permittivity of 13.2 to 13.4 by axis.", "Only the nearest neighbours are listed, so longer bonds may be left out.", "A shallow level's depth isn't the hybrid's own, since the model takes its mass and permittivity from the study in r²SCAN.", "The remaining notes are on the crystal's structure and ground state.", "With spin–orbit coupling a gap in r²SCAN+rVV10 is usually too narrow, so it needn't be nearer the real one than the gap without."], "caution": "The crystal's structure or ground state is in some doubt; see the notes after the results.", "values": {"host_band_gap_eV": 1.17, "stable_charges": [1, 0], "transition_levels": [{"charges": "+1/0", "above_valence_band_eV": 1.17, "below_conduction_band_eV": 0.0, "kind": "shallow donor"}]}, "structure": {"cell": {"a": 5.819, "c": 11.735}, "sites": [["Mg", "2a", 0, 0, 0], ["Ga", "4d", 0, 0.5, 0.25], ["Sn", "2b", 0, 0, 0.5], ["As", "8i", 0.2471, 0.2471, 0.1333]], "relaxed_in": "r²SCAN+rVV10", "starting_structure": "a calculated one from the Alexandria database"}, "ground_state": {"method": "r²SCAN+rVV10", "program": "our DFT code", "energy_above_hull_meV_per_atom": 24, "magnetic_order": "none"}, "notes_on_the_results": {"notes": ["VASP then ran HSE06 on three of the defect's structures and on the perfect cell, with the atoms held. Those are the states that were stable in r²SCAN or might become so, and the hybrid hasn't tested any other charge. The valence-band top is the perfect cell's highest level, moved by r²SCAN's step from its k-point to the true top, and the gap of 1.2 eV is HSE06's by our DFT code. These values leave out spin–orbit coupling, which narrows the ground state's gap by 0.10 eV.", "As the Fermi level rises through the gap, the defect's charge goes from +1 to 0. (+1/0) is shallow: no deeper state of its electron was found, and a hydrogen-like model with a calculated band mass of 0.086 free-electron masses binds it by under 0.01 eV. No negative state was found to be stable in the gap (though the crossing (+1/−1) lies only 0.34 eV inside the conduction band).", "Counting from the valence-band top, the study from r²SCAN+rVV10's energies, in the same gap, has (+1/0) at 1.13 eV.", "At a charge of +1, it has 4 As at 2.62 Å, where Sn had 4 As at 2.60 Å.", "The remaining notes are on the crystal's structure and ground state.", "At its size, the gap in r²SCAN+rVV10 is typically 20 to 40% too narrow, by our tests, and can be under half the real one."]}, "run_times": {"this_property": ["Our DFT code, r²SCAN single point, 2 runs (8 atoms): 5 s (75 k-points) and 13 s (200 k-points) on 4 vCPUs (Intel Xeon).", "Our DFT code, r²SCAN single point with band energies, 3 runs (8 atoms): from 6 s (5×5×5 k-mesh, bands at 4 k-points) to 12 s (147 k-points, bands at 70 k-points) on 4 vCPUs, summing to 28 s.", "Our DFT code, HSE06 single point with band energies (8 atoms, 75 k-points, bands at 1 k-point): 58 s on 16 vCPUs (Intel Xeon).", "Our DFT code, r²SCAN DFPT Γ-point phonons, permittivity and Born charges with their ground state (8 atoms, 147 k-points, further k-points of its own for the field's response): 62 s on 16 vCPUs (AMD EPYC).", "pydefect, finite-size charge corrections, 10 runs: 2 s each on 4 vCPUs (Intel Xeon), summing to 20 s.", "Its runs, timed or not, include those on the perfect crystal, and the semilocal search for the defect's structures."]}}